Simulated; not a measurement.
{"material": "amorphous Ta₄₀Ge₃₂W₂₈ oxide", "family": "optical oxide films and glasses", "design": {"base": "Ge", "second": "W", "second_percent": 28, "third": "Ta", "third_percent": 40, "fourth": null, "fourth_percent": 0}, "nominal_atomic_percent": {"Ge": 9.2, "O": 71.26, "Ta": 11.49, "W": 8.05}, "method": "One cell of this glass, which learned potentials quenched from the melt and DFT then relaxed. One cell's values scatter about the glass's. Springs kept the hot anions from pairing. So fast a quench leaves more disorder than a real glass has, and the composition may really crystallise or unmix. VASP then calculated the cells in r²SCAN+rVV10 at one k-point, without spin. A cell counts as relaxed if no force is over 0.15 eV/Å. A learned potential proposes how the ions follow a strain or a field, and directions in which it slides are pinned. That can leave one cell's modulus a fifth too high. The moduli are Voigt's averages, an upper bound. Neighbours are counted within 1.32 times the cation's usual distance to its three nearest anions, and their means are over the cations. The mean bond length averages each kind of bond's median. The formation energy is from the elements' crystals and molecules, whose runs had their own cutoff and k-meshes, with no correction. The electrons' responses are plain r²SCAN's. The spectrum is of independent electrons on a finer mesh, with the empty bands raised by HSE06's shift. Tauc's line is fitted where α is 30,000 to 200,000 per cm, and no gap is given where it ends well below the cells' lowest transitions. The index is at 633 nm, from ε∞ in a finite field, with that spectrum's dispersion.", "check_against_measurements": {"summary": "Against measurements on dense films and bulk glasses of oxides and oxynitrides, this method's mean error, and its root-mean-square error in a change, were: density 1% low and 5% (45 cases); Young's modulus 18% low and 21% (29 cases); index 1% high and 3% (34 cases); dielectric constant κ 3% low and 37% (76 cases); Tauc gap 13% low and 23% (31 cases, and 1 with no value). Over amorphous materials of all sorts, they were 1% high and 2% for 50 bond lengths, and 1% high and 13% for 53 coordination numbers. No formation energy or thermal conductivity was compared.", "properties": {"density": {"bar": "met", "least_change_taken_as_resolved": "12%"}, "Young's modulus": {"bar": "missed, with an error in a change of 21% (23% among films), against a bar of 11% and 64% for predicting no change", "least_change_taken_as_resolved": "26%"}, "refractive index": {"bar": "missed, with an error in a change of 4.1% among films, against a bar of 3.5% and 19% for predicting no change", "least_change_taken_as_resolved": "7%"}, "dielectric constant κ": {"bar": "missed, with an error in a change of 37% (45% among films), against a bar of 15% and 90% for predicting no change", "least_change_taken_as_resolved": "57%"}, "Tauc gap": {"bar": "missed, with an error in a change of 23%, against a bar of 9% and 39% for predicting no change", "least_change_taken_as_resolved": "26%"}, "mean bond length": {"bar": "missed, with an error in a change of 2.7% among films, against a bar of 2% and 22% for predicting no change", "least_change_taken_as_resolved": "4%"}, "mean coordination number": {"bar": "missed, with an error in a change of 13% (15% among films), against a bar of 10% and 69% for predicting no change", "least_change_taken_as_resolved": "17%"}}}, "atoms_in_the_cell": {"Ge": 9, "O": 72, "Ta": 12, "W": 8}, "density_g_per_cm3": 5.827, "youngs_modulus_gpa": 61.528, "mean_coordination": 4.966, "mean_bond_length_angstrom": 1.871, "formation_energy_ev_per_atom": -2.408, "static_dielectric_constant": 11.662, "refractive_index": 1.9, "tauc_gap_ev": 4.533, "bulk_modulus_gpa": 45.844, "shear_modulus_gpa": 24.104, "electronic_dielectric_constant": 3.466, "hse06_gap_between_levels_at_gamma_ev": 4.38, "failures": [], "structure_from_the_learned_potential": {"cubic_cell_side_angstrom": 11.666, "positions_angstrom": {"Ge": [[2.948, 2.686, 2.173], [3.268, 8.848, 8.908], [5.804, 1.053, 5.351], [6.789, 1.152, 0.811], [9.759, 2.651, 0.437], [6.195, 6.143, 8.476], [10.017, 6.906, 4.703], [10.302, 9.424, 3.114], [10.758, 4.961, 2.389]], "O": [[6.219, 2.162, 2.086], [7.784, 2.033, 9.071], [4.263, 7.011, 5.071], [3.396, 7.555, 10.047], [4.528, 5.404, 8.446], [8.258, 6.556, 0.165], [7.221, 5.256, 9.51], [5.919, 6.654, 6.836], [7.183, 4.241, 6.893], [4.873, 1.981, 8.957], [4.334, 4.473, 5.642], [0.176, 4.498, 3.624], [10.725, 1.219, 1.517], [5.171, 8.849, 11.615], [1.824, 9.779, 9.355], [9.493, 4.701, 8.165], [11.539, 5.418, 0.908], [4.954, 9.729, 4.798], [6.599, 11.187, 1.523], [6.937, 10.979, 9.29], [3.409, 8.251, 7.273], [9.732, 8.63, 4.536], [4.031, 3.997, 2.526], [6.173, 2.594, 4.725], [8.449, 1.455, 0.33], [8.535, 4.039, 4.436], [6.346, 7.801, 9.193], [2.276, 5.941, 6.662], [5.85, 0.966, 10.979], [3.992, 10.413, 2.428], [2.566, 1.874, 3.675], [11.238, 2.875, 11.136], [11.098, 1.982, 4.429], [9.003, 3.903, 10.921], [6.396, 0.793, 6.987], [0.106, 0.222, 10.132], [2.634, 8.425, 1.014], [2.447, 5.565, 3.968], [9.456, 2.568, 6.448], [2.537, 10.479, 5.822], [10.96, 4.466, 6.077], [3.735, 1.758, 0.908], [4.362, 6.831, 2.142], [10.085, 11.101, 3.609], [9.828, 6.318, 3.023], [9.179, 9.055, 1.823], [7.963, 9.272, 10.928], [2.68, 3.455, 10.59], [0.028, 6.833, 5.183], [4.572, 9.99, 9.142], [1.52, 3.327, 1.4], [1.067, 0.992, 6.082], [11.347, 2.676, 8.301], [4.064, 0.838, 5.506], [10.525, 8.1, 11.113], [0.199, 9.167, 2.428], [7.404, 4.353, 1.505], [0.26, 5.036, 9.908], [6.481, 8.848, 2.846], [5.6, 3.575, 11.153], [1.455, 3.474, 5.962], [1.634, 10.867, 0.641], [5.555, 6.155, 11.565], [6.496, 11.564, 4.215], [6.132, 5.076, 3.714], [1.586, 11.216, 3.557], [9.852, 3.475, 2.034], [2.459, 8.645, 3.84], [2.885, 0.742, 10.224], [8.944, 6.208, 5.865], [8.429, 1.695, 3.326], [2.587, 5.786, 0.191]], "Ta": [[3.506, 8.855, 5.372], [4.301, 5.604, 3.501], [7.091, 3.508, 3.283], [10.504, 3.925, 9.506], [1.053, 5.2, 5.181], [6.971, 4.907, 11.422], [6.127, 9.353, 10.113], [3.945, 7.188, 0.213], [11.447, 2.639, 6.394], [4.165, 2.354, 10.786], [1.261, 4.501, 11.574], [2.042, 9.67, 2.244]], "W": [[1.612, 11.216, 10.528], [5.742, 10.372, 2.966], [10.096, 1.208, 3.18], [8.792, 4.335, 6.314], [4.099, 5.837, 6.669], [6.447, 1.02, 8.831], [9.011, 8.17, 0.216], [2.323, 0.462, 4.943]]}}, "structure_relaxed_by_dft": {"cubic_cell_side_angstrom": 11.579, "positions_angstrom": {"Ge": [[2.944, 2.659, 2.132], [3.243, 8.808, 8.859], [5.765, 1.008, 5.298], [6.723, 1.124, 0.765], [9.721, 2.577, 0.414], [6.196, 6.142, 8.42], [9.927, 6.856, 4.721], [10.206, 9.372, 3.151], [10.66, 4.925, 2.385]], "O": [[6.136, 2.121, 2.049], [7.756, 2.066, 9.002], [4.245, 6.938, 5.049], [3.374, 7.489, 9.962], [4.536, 5.361, 8.421], [8.24, 6.494, 0.21], [7.261, 5.281, 9.434], [5.895, 6.634, 6.781], [7.096, 4.165, 6.889], [4.834, 1.97, 8.82], [4.307, 4.399, 5.659], [0.203, 4.461, 3.584], [10.652, 1.159, 1.445], [5.139, 8.803, 11.566], [1.772, 9.702, 9.301], [9.437, 4.692, 8.082], [11.408, 5.393, 0.889], [4.918, 9.667, 4.74], [6.563, 11.053, 1.437], [6.973, 10.904, 9.194], [3.42, 8.191, 7.236], [9.649, 8.587, 4.583], [4.044, 3.96, 2.486], [6.088, 2.568, 4.691], [8.375, 1.419, 0.265], [8.474, 4.005, 4.397], [6.294, 7.793, 9.138], [2.251, 5.913, 6.642], [5.785, 0.906, 10.833], [3.943, 10.355, 2.386], [2.56, 1.859, 3.648], [11.202, 2.86, 11.032], [11.037, 1.999, 4.372], [8.945, 3.874, 10.86], [6.412, 0.754, 6.91], [11.569, 0.195, 10.058], [2.584, 8.376, 0.962], [2.431, 5.519, 3.943], [9.352, 2.501, 6.421], [2.492, 10.382, 5.794], [10.844, 4.395, 5.982], [3.71, 1.729, 0.848], [4.341, 6.829, 2.136], [9.999, 11.059, 3.604], [9.738, 6.286, 3.03], [9.068, 9.002, 1.867], [7.944, 9.211, 10.856], [2.675, 3.483, 10.47], [0.027, 6.788, 5.203], [4.528, 9.979, 9.108], [1.503, 3.297, 1.383], [1.005, 0.942, 6.076], [11.25, 2.638, 8.268], [4.031, 0.8, 5.497], [10.515, 8.067, 11.092], [0.162, 9.09, 2.411], [7.372, 4.296, 1.502], [0.275, 5.048, 9.816], [6.414, 8.725, 2.789], [5.607, 3.513, 11.03], [1.455, 3.436, 5.99], [1.596, 10.849, 0.646], [5.535, 6.092, 11.468], [6.475, 11.462, 4.142], [6.104, 5.071, 3.727], [1.535, 11.127, 3.541], [9.817, 3.389, 2.036], [2.443, 8.57, 3.793], [2.786, 0.787, 10.081], [8.824, 6.161, 5.862], [8.337, 1.691, 3.268], [2.578, 5.759, 0.227]], "Ta": [[3.479, 8.783, 5.331], [4.276, 5.576, 3.471], [7.011, 3.477, 3.256], [10.431, 3.921, 9.434], [1.039, 5.143, 5.17], [6.963, 4.852, 11.323], [6.104, 9.345, 10.064], [3.947, 7.157, 0.216], [11.355, 2.568, 6.362], [4.119, 2.337, 10.634], [1.25, 4.496, 11.48], [2.003, 9.605, 2.206]], "W": [[1.531, 11.16, 10.438], [5.701, 10.267, 2.902], [10.022, 1.244, 3.121], [8.7, 4.27, 6.273], [4.074, 5.789, 6.657], [6.433, 1.022, 8.753], [8.978, 8.118, 0.254], [2.285, 0.455, 4.918]]}}, "run_times": ["melt and quench on the learned potential PET-MAD-S 1.6 (with VASP's single points, to correct its pressure), 6 runs (97 to 101 atoms): 8,297 to 16,114 s each on 4 vCPUs (AMD EPYC).", "r²SCAN+rVV10 relaxation in VASP, 6 runs (97 to 101 atoms): 1,076 to 2,861 s each on 16 vCPUs (AMD EPYC, Intel Xeon).", "r²SCAN response to a field in VASP, 4 runs (97 to 101 atoms): 2,425 to 4,996 s each on 16 vCPUs (AMD EPYC, Intel Xeon).", "r²SCAN+rVV10 force constants in VASP, 4 runs (97 to 101 atoms): 1,440 to 3,104 s each on 16 vCPUs (AMD EPYC, Intel Xeon).", "r²SCAN+rVV10 elastic constants in VASP, 5 runs (101 atoms): 1,827 to 4,328 s each on 16 vCPUs (AMD EPYC, Intel Xeon).", "HSE06 levels in VASP, 4 runs (97 to 101 atoms): 291 to 429 s each on 16 vCPUs (AMD EPYC, Intel Xeon).", "r²SCAN optical spectrum in VASP, 4 runs (97 to 101 atoms): 677 to 1,392 s each on 16 vCPUs (AMD EPYC, Intel Xeon).", "r²SCAN response to a field in VASP (again, by damped steps, as the Born charges had missed their sum rule), 2 runs (97 to 101 atoms): 3,549 to 6,529 s each on 16 vCPUs (AMD EPYC).", "r²SCAN+rVV10 elastic constants in VASP, with no result: 1,740 s on 16 vCPUs (Intel Xeon)."]}